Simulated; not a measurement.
{"formula": "La2NBr2F", "space_group": "Ibam", "property": "doping limits", "method": {"name": "r²SCAN supercells of the charged native defects, at one k-point, corrected for their size, and set against HSE06's band edges", "program": "VASP 6.6.1, with our DFT code for the band edges and the permittivity, and pydefect 0.10.1 for the correction", "known_error": "Where two crystals' limits differed by 0.75 eV or more, the one with the lower value had reached the higher measured carrier density in 26 of 26 p-type pairs, mostly against three oxides, and 36 of 47 n-type ones, and in wide gaps the limits can be too hopeful by 0.7 eV or more."}, "notes": ["The limits are from vacancies of La, N, Br and F; interstitial La, N, Br and F; the antisites F on N, F on La, N on La, Br on N, Br on La, La on F, La on N, La on Br, N on F and N on Br. Net charges are in brackets, with any spin. With its electrons paired, each is taken at its usual charges, or, if it has none, at growing charges of both signs, up to one that is too great for it, and beyond 4 only as far as its ions' full charges lead. Unpaired electrons are tried where one of those states has a level for them. A listed state needn't be the defect's stable one anywhere in the gap, and at a high charge may include carriers that the host traps beside it. The supercell has 60 atoms, and its images lie 12.0 Å apart. There, at one mean-value k-point, away from Γ, VASP relaxed 153 defect structures with PBEsol, and then, with r²SCAN, each defect's best at each charge that it held. A relaxation stops, often at its first step in the second functional, once it is predicted to gain under 4 meV more in the first or 8 meV in the second, and that gain is counted. One that runs out of steps may have up to 50 meV left. The size correction (after Kumagai and Oba) uses a static permittivity of 12.2 to 18.1 by axis.", "The remaining notes are on the crystal's structure and ground state.", "The gap of a halide in r²SCAN is typically 25 to 35% too narrow, by our tests."], "structure": {"cell": {"a": 6.016, "b": 14.862, "c": 5.983}, "sites": [["La", "8j", 0.2154, 0.0838, 0], ["N", "4a", 0, 0, 0.25], ["Br", "8j", 0.2323, 0.3193, 0], ["F", "4b", 0.5, 0, 0.25]], "relaxed_in": "r²SCAN", "starting_structure": "a calculated one, made by putting other elements into a structure from the Materials Project or the Crystallography Open Database and relaxing it with the learned potential PET-OMat"}, "values": {"host_band_gap_eV": 3.76, "p_type_limit_above_valence_band_eV": 1.62, "n_type_limit_below_conduction_band_eV": -0.13, "growth_for_these_limits": "the best for each doping"}, "ground_state": {"method": "r²SCAN", "program": "our DFT code", "energy_above_hull_meV_per_atom": 0, "magnetic_order": "none"}, "notes_on_the_results": {"notes": ["A limit is the Fermi level at which the first of these native defects costs nothing, and says nothing of whether a dopant dissolves or is shallow. The growth may be as rich in Br and F as the element is at 0 K, and isn't limited by the hot gas.", "Aligned by the mean electrostatic potential, HSE06's valence-band top lies 0.42 eV below r²SCAN's, and its conduction-band bottom 0.27 eV above r²SCAN's, whose gap is 3.07 eV with the supercell's settings. The chemical potentials are bounded by the crystal's competing phases, calculated in our DFT code with r²SCAN at 0 K, and by N₂ at 1000 K and 1 bar, with free energies from CODATA and the NIST-JANAF tables. Any lower form of its own formula is ignored.", "p-type limit: 1.62 eV, counted from the valence-band top into the gap. With the Fermi level there, the Br vacancy (+) and F on N (2+) cost nothing. This is in the growth that favours p-type doping most, with chemical potentials, counted from the elements at 0 K, of −2.51 eV for La, −1.03 eV for N, −2.46 eV for Br and −5.57 eV for F, in equilibrium with N₂ gas at 1000 K and 1 bar and solid La₂NBr₃ (structure by analogy). The limit depends on how stable solid La₂NBr₃ really is, for which only a predicted structure was used.", "In that growth, with the Fermi level at the valence-band top, the formation energies, in the order in which the donors would pin it, are −1.62 eV for the Br vacancy (+), −3.24 eV for F on N (2+), −1.38 eV for the F vacancy (+), −3.80 eV for the N vacancy (3+), −2.36 eV for the N vacancy (2+, spin 1/2), −3.63 eV for La on Br (4+), −1.49 eV for La on Br (3+, spin 1/2), −1.26 eV for interstitial N (3+), −1.64 eV for interstitial N (4+, spin 1/2), −0.81 eV for Br on N (2+), −1.23 eV for La on F (4+), −0.62 eV for La on N (5+, spin 1/2), −0.02 eV for interstitial La (3+), 0.23 eV for La on F (3+, spin 1/2), 0.11 eV for the N vacancy (+), 0.35 eV for interstitial N (2+, spin 1/2), 1.29 eV for La on N (4+), 0.34 eV for F on N (+, spin 1/2), 0.73 eV for La on Br (2+, spin 1), 1.84 eV for interstitial La (2+, spin 1/2), 1.88 eV for N on La (2+), 3.03 eV for La on N (3+, spin 1/2), 5.00 eV for F on La (4+), 2.53 eV for La on F (2+, spin 1), 4.97 eV for F on La (3+, spin 1/2), 1.81 eV for interstitial N (+), 5.15 eV for La on N (2+), 2.63 eV for Br on N (+, spin 1/2), 5.74 eV for F on La (2+), 3.52 eV for N on La (+, spin 1/2), 3.54 eV for La on Br (+, spin 3/2), 4.00 eV for interstitial Br (+), 4.80 eV for La on F (+, spin 3/2), 6.94 eV for Br on La (+, spin 1/2), 7.18 eV for F on La (+, spin 1/2) and 7.74 eV for La on N (+, spin 1/2). Where a defect costs more at a greater charge, by these energies it never takes that charge with the Fermi level in the gap. For a lower form of La on F (4+) and La on N (6+) there is only a rough estimate from PBEsol, by which each would pin the Fermi level later. Around the Br vacancy (+), its 6 nearest La (at first 3.24 to 3.94 Å away) move about 0.05 Å outwards, its 2 nearest F (at first 3.38 Å away) move about 0.1 Å inwards, its 2 nearest N (at first 3.47 Å away) move about 0.1 Å inwards, and its 4 nearest Br (at first 3.64 Å away) move about 0.2 Å inwards.", "n-type limit: −0.13 eV, counted from the conduction-band bottom into the gap, and so inside the band. Only with the Fermi level there would the F vacancy (−) and N on F (2−) cost nothing. In a gap this wide, the error in that edge leaves it open whether n-type doping is hindered. This is in the growth that favours n-type doping most, with chemical potentials, counted from the elements at 0 K, of −0.32 eV for La, −3.89 eV for N, −3.04 eV for Br and −5.90 eV for F, in equilibrium with solid LaF₃ from the Materials Project and solid LaBrF₂ from our own calculations. The limit depends on how stable solid LaBrF₂ really is, for which only a predicted structure was used.", "In that growth, with the Fermi level at the conduction-band bottom, the formation energies, in the order in which the acceptors would pin it, are 0.13 eV for the F vacancy (−), 0.26 eV for N on F (2−), 1.94 eV for the La vacancy (3−), 2.32 eV for interstitial N (3−), 0.93 eV for the Br vacancy (−), 4.09 eV for F on La (4−), 1.19 eV for interstitial F (−), 5.17 eV for Br on La (4−), 4.25 eV for La on Br (3−, spin 1/2), 3.09 eV for N on Br (2−), 6.68 eV for La on F (4−), 3.64 eV for La on Br (2−), 7.34 eV for N on La (4−), 5.89 eV for F on La (3−, spin 1/2), 6.03 eV for Br on La (3−, spin 1/2), 4.06 eV for the La vacancy (2−, spin 1/2), 4.56 eV for interstitial N (2−, spin 1/2), 7.01 eV for La on F (3−, spin 1/2), 5.04 eV for La on F (2−), 7.66 eV for N on La (3−, spin 1/2), 2.73 eV for N on F (−, spin 1/2), 5.61 eV for La on N (2−), 3.27 eV for interstitial Br (−), 6.70 eV for Br on La (2−), 3.43 eV for La on Br (−, spin 3/2), 7.74 eV for F on La (2−), 4.32 eV for N on Br (−, spin 1/2), 4.36 eV for interstitial N (−), 8.97 eV for N on La (2−), 4.87 eV for La on F (−, spin 1/2), 5.37 eV for La on N (−, spin 1/2), 8.64 eV for Br on La (−, spin 1/2), 9.52 eV for N on La (−, spin 1/2) and 10.18 eV for F on La (−, spin 1/2). Where a defect costs more at a greater charge, by these energies it never takes that charge with the Fermi level in the gap. Around the F vacancy (−), its 4 nearest La (at first 2.59 Å away) move about 0.05 Å inwards, its 2 nearest F (at first 2.99 Å away) move about 0.05 Å outwards, and its 2 nearest N (at first 3.01 Å away) move by under 0.05 Å on average.", "HSE06 often falls short in a gap this wide. DD-RSH-CAM, a hybrid whose exact exchange follows the crystal's screening in r²SCAN, puts the band edges 4.6 eV apart, by our DFT code and without spin–orbit coupling. With its edges in place of HSE06's, the same defects would give a p-type limit of 2.04 eV and an n-type limit of 0.24 eV. In our tests on four oxides and nitrides, published n-type limits lay within about 0.2 eV of DD-RSH-CAM's, and three p-type ones between the two hybrids'.", "Interstitial F (+), N on La (4+), N on La (3+), Br on La (2+), Br on La (4+) and Br on La (3+) are left out, since each doesn't hold that charge here, and takes electrons from the valence band or from distant atoms. The N vacancy (3−), the N vacancy (−), the N vacancy (2−), N on La (6−), N on La (5−), La on N (4−), La on N (3−) and La on Br (4−) are left out, since each doesn't hold that charge here, and gives electrons to the conduction band or to distant atoms. Whether a defect holds a charge was tested only in PBEsol or r²SCAN, so a state that is left out might be held with the Fermi level between r²SCAN's band edge and HSE06's. The n-type limit lies beyond r²SCAN's own band edge, so such a state could pin the Fermi level sooner. A hole or an electron in a wide orbital that is made of a band's own states is taken to move with that band's edge from r²SCAN to HSE06. The formation energies above include that change, which is 0.27 eV for F on N (+, spin 1/2), 0.27 eV for Br on N (+, spin 1/2), 0.82 eV for La on F (3−, spin 1/2) and 0.27 eV for La on Br (3−, spin 1/2)."]}, "run_times": {"this_property": ["Our DFT code, r²SCAN single point (12 atoms, 32 k-points): 9 s on 4 vCPUs (Intel Xeon).", "Our DFT code, HSE06 single point with band energies (12 atoms, 32 k-points, bands at 1 k-point): 82 s on 16 vCPUs (Intel Xeon).", "Our DFT code, r²SCAN single point with band energies (12 atoms, 64 k-points, bands at 4 k-points): 17 s on 4 vCPUs (Intel Xeon).", "Our DFT code, r²SCAN DFPT Γ-point phonons, permittivity and Born charges with their ground state (12 atoms, 32 k-points, further k-points of its own for the field's response): 37 s on 16 vCPUs (Intel Xeon).", "pydefect, finite-size charge corrections, 230 runs: 1 to 4 s each on 4 vCPUs, summing to 9.2 min.", "Our DFT code, r²SCAN DFPT permittivity and Born charges with their ground state (12 atoms, 32 k-points, further k-points of its own for the field's response): 28 s on 16 vCPUs (Intel Xeon).", "Our DFT code, RPA@r²SCAN dielectric matrix at one q-point with its ground state (12 atoms, 4 k-points, 1,116 empty bands, 150 eV screening cutoff): 41 s on 16 vCPUs (Intel Xeon).", "Our DFT code, DD-RSH-CAM single point (12 atoms, 32 k-points): 54 s on 16 vCPUs (Intel Xeon).", "Our DFT code, DD-RSH-CAM's screened stand-in single point with band energies (12 atoms, 32 k-points, bands at 1 k-point): 2.2 min on 16 vCPUs (Intel Xeon).", "Its runs, timed or not, include those on the perfect crystal, and any on an element, but not those behind its hull of competing phases."]}}